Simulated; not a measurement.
{"formula": "NbSi2", "space_group": "P6_422", "property": "phonon-limited electrical resistivity", "method": {"name": "Harmonic phonons and their coupling to the electrons by linear response in r²SCAN, without spin–orbit coupling, and then the Boltzmann equation, whose result our own script scales to the converged plasma energy", "program": "dft", "known_error": "In our tests it gave 0.35 to 1.6 times the measured resistivities of 37 compounds, and typically 0.85 times."}, "notes": ["The mesh of phonons stands for a supercell 13 Å wide. The electrons' smearing of 0.4 eV, with which the phonons were calculated, can hide a weak charge-density wave. For the sums over the Fermi surface, the phonons and their coupling were interpolated onto a much denser mesh.", "The resistivity that is given without an axis is the inverse of the conductivity's mean over directions, the mean free path is a mean too, and the plasma energy a root mean square.", "In our tests on 20 superconductors, λ in r²SCAN was typically 1.5 times the value inferred from experiment."], "caution": "Some of these results are doubtful; see the notes after them.", "values": {"resistivity_300K_microohm_cm": 31, "resistivity_by_axis_300K_microohm_cm": {"a": 40, "c": 21}, "resistivity_rise_300K_percent_per_K": 0.41, "resistivity_77K_microohm_cm": 2.5, "resistivity_of_8nm_wire_along_best_of_three_axes_300K_microohm_cm": 33, "current_weighted_mean_free_path_300K_nm": 8.0, "drude_lifetime_300K_fs": 13, "electronic_thermal_conductivity_by_wiedemann_franz_300K_W_per_m_K": 24, "plasma_energy_eV": 3.5, "plasma_energy_by_axis_eV": {"a": 3.1, "c": 4.0}, "root_mean_square_fermi_speed_1e6_m_per_s": 0.45, "states_of_both_spins_at_fermi_level_per_eV_per_atom": 0.33, "electron_phonon_coupling_lambda": 0.36, "transport_electron_phonon_coupling": 0.34, "phonon_energy_below_which_half_of_the_transport_coupling_lies_meV": 28, "phonon_energy_below_which_half_of_the_resistivity_at_77K_lies_meV": 23}, "measured": ["Measured: plasma energy 2.3 eV (optical).", "Measured: plasma energy 2 eV (in the basal plane, optical).", "Measured: plasma energy 2.3 eV (along c, optical).", "Measured: plasma energy 2.3 eV (Drude fit to optical constants).", "Measured: resistivity 50.4 μΩ cm (295 K).", "Measured: resistivity 39.2 μΩ cm (CrSi2 type, single crystal, in the basal plane, 298 K).", "Measured: resistivity 22 μΩ cm (CrSi2 type, single crystal, along c, 298 K).", "Measured: resistivity 50.4 μΩ cm (bulk material, depends strongly on preparation)."], "structure": {"cell": {"a": 4.796, "c": 6.579}, "sites": [["Nb", "3c", 0.5, 0, 0], ["Si", "6i", 0.1584, 0.3168, 0]], "relaxed_in": "r²SCAN", "starting_structure": "a calculated one from the Alexandria database"}, "ground_state": {"method": "r²SCAN", "program": "dft", "energy_above_hull_meV_per_atom": 0, "magnetic_order": "none"}, "notes_on_the_results": {"notes": ["In μΩ cm, the resistivity is 1207 times the transport coupling, λ_tr, over the square of the plasma energy in eV, times 0.89 for how fully 300 K excites the phonons, and times 1.00 for the rest: the current favours the states that scatter least, and the bands change within kT of the Fermi level. The rise with temperature and the value at 77 K are by Ziman's formula, which at 77 K lay 10 to 80% above the full Boltzmann equation in our tests.", "The wire is a square one along c, the best of three directions at right angles, whose walls scatter every electron diffusely. Wires in other directions may differ: in our two tests on cubic metals, they gave up to 7% more in NiAl, and about twice as much in ReO₃.", "The mean free path isn't scaled to the converged plasma energy, and its convergence with the mesh for the Fermi surface wasn't checked. With an eighth of the points on the mesh for the Fermi surface, the resistivity comes out within 1%, and the wire's differs by under 1%. The full mesh's density of states is within 3% of the converged one. The phonons' own mesh wasn't refined. At q = (0.5, 0, 0) and q = (0.5, 0, 0.5) in the reciprocal axes of the cell that is given, where a distortion would double the primitive cell, the phonons are merely interpolated, so an instability there could be missed."]}, "run_times": {"this_property": ["r²SCAN single point, 2 runs (9 atoms): 5 s (100 k-points) and 21 s (968 k-points) on 4 vCPUs (Intel Xeon).", "r²SCAN relaxation (9 atoms, 384 k-points, 2 steps): 14 s on 4 vCPUs (Intel Xeon).", "r²SCAN DFPT electron–phonon coupling with its ground state, Boltzmann resistivity and Eliashberg equations (9 atoms, 486 k-points, 18-point q-mesh, 9,216-point fine k- and q-mesh): 9.0 min on 60 vCPUs (Intel Xeon).", "Together these used 9.0 vCPU-hours."]}}